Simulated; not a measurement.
{"formula": "NbO2", "space_group": "P2_1/c", "property": "relaxed structure and formation energy", "method": {"name": "r²SCAN", "program": "dft", "known_error": "On oxides and halides in our tests, it missed measured formation enthalpies by 0.07 eV per atom and volumes by 1% on average. Its competing phases and elements may have used any of our builds. Put on one zero, their energies agreed within 0.13 meV per atom in nine of ten, but about one magnetic run in fifty ended in another state."}, "notes": ["A learned potential took the relaxation's first steps, and DFT finished it. No distortion of lower symmetry was looked for, except any that an order of spins or orbitals brings, so the crystal may be unstable against one.", "The hull is built from a list of measured and predicted phases of these elements, in the same method. Most of those were relaxed by a learned potential and then loosely by DFT, which in a few left the potential's cell as it was.", "In our tests the cohesive energies of 22 transition metals missed by 0.4 eV per atom on average, and a compound carries its elements' errors in proportion.", "A label such as O1 counts that element's sites, in the structure's order.", "The formation energy is relative to bcc Nb and O₂ molecules.", "Without a U, r²SCAN can turn an insulating oxide or halide with moments into a metal.", "r²SCAN can give a metal moments that are too large, or that the real one lacks, and can choose the wrong order."], "caution": "Some of these results are doubtful; see the notes after them.", "structure": {"cell": {"a": 5.025, "b": 4.988, "c": 5.328, "beta": 102.84}, "sites": [["Nb", "4e", 0.2156, 0.0543, 0.2933], ["O", "4e", 0.0677, 0.7477, 0.0201], ["O", "4e", 0.4397, 0.1816, 0.6401]], "relaxed_in": "r²SCAN", "before_relaxation": {"source": "a calculated one from the Alexandria database", "space_group": "P2_1/c", "cell": {"a": 5.104, "b": 5.042, "c": 5.367, "beta": 103.39}, "sites": [["Nb", "4e", 0.2127, 0.057, 0.2924], ["O", "4e", 0.0724, 0.745, 0.0218], ["O", "4e", 0.4359, 0.1743, 0.6429]]}}, "values": {"formation_energy_eV_per_atom": -2.74, "energy_above_hull_meV_per_atom": 53, "cohesive_energy_eV_per_atom": 6.78, "band_gap_eV": 0.0, "states_at_fermi_level_per_eV_per_atom": 0.07, "unenhanced_sommerfeld_coefficient_mJ_per_K2_per_mol_of_atoms": 0.17, "density_g_per_cm3": 6.37, "volume_Å3_per_atom": 10.85, "magnetic_order": "antiferromagnetic", "kind_of_order_is_decided_in_this_method": true, "net_moment_μB_per_formula_unit": 0.0, "dimensions_of_bonding": 3, "is_polar": false, "nearest_neighbours_Å": {"Nb–O": 2.02}, "neighbours": {"Nb": "7 O at 2.02 to 2.18 Å", "O1": "4 Nb at 2.13 to 2.18 Å", "O2": "3 Nb (1 at 2.02, 1 at 2.04 and 1 at 2.06 Å)"}, "shortest_distances_of_other_pairs_Å": {"Nb–Nb": 3.24}, "lowest_mixture_of_other_formulas": [{"formula": "Nb12O29", "space_group": "C2/m", "share_of_atoms": 0.621, "formation_energy_eV_per_atom": -2.881, "structure_is_from": "the Materials Project"}, {"formula": "Nb2O3", "space_group": "R-3", "share_of_atoms": 0.379, "formation_energy_eV_per_atom": -2.586, "structure_is_by_analogy": true}], "energy_above_that_mixture_meV_per_atom": 30}, "measured": ["Measured on NbO2 (I41/a): band gap 0.88 eV.", "Measured on NbO2 (tetragonal, I41/a): cohesive energy 6.9272 eV per atom (0 K).", "Measured on NbO2 (I41/a): density 5.9 g/cm³ (X-ray).", "Measured on NbO2 (I41/a): density 5.9 g/cm³ (single crystal, 293 K).", "Measured on NbO2 (tetragonal, I41/a): density 5.9 g/cm³ (theoretical density).", "Measured on NbO2 (I41/a): formation enthalpy -796.2 kJ/mol (298 K).", "Measured on NbO2 (I41/a): formation enthalpy -190 kcal/mol (298 K).", "Measured on NbO2 (I41/a): formation enthalpy -795.7 kJ/mol (298 K).", "Measured on NbO2 (I41/a): volume 11.71 Å³/atom (diffraction).", "Measured on NbO2 (I41/a): volume 11.72 Å³/atom (diffraction)."], "notes_on_the_results": {"notes": ["The states at the Fermi level are averaged over about 0.1 eV. Its bands overlap so little that this average may be what gives it most of them, so they and the Sommerfeld coefficient are only rough.", "Through its 7 O, Nb shares edges with 7 Nb, and corners with 4 Nb.", "The crystal lies 53 meV per atom above another structure of this formula, one from the Materials Project in space group I4_1/a. That structure has a formation energy of −2.793 eV per atom and 11.7 Å³ per atom, and is listed with 24 atoms in its primitive cell. On its own mesh of k-points, that structure's gap is 0.5 eV in r²SCAN (a full calculation, which looks between those k-points, may find it up to 1 eV narrower, or closed).", "Any gap is under 0.05 eV, as the valence and conduction bands touch or nearly do."]}, "run_times": {"relaxation_and_ground_state": ["The learned potential PET-MAD, first guess at the structure, which DFT may not use (12 atoms): 13 s on 4 vCPUs (AMD EPYC).", "r²SCAN single point, 7 runs (12 atoms): from 7 s (150 k-points, light settings) to 17 s (150 k-points, spin-polarised, light settings) on 4 vCPUs (AMD EPYC), summing to 81 s.", "r²SCAN single point, 12 runs: from 6 s (24 atoms, 72 k-points, spin-polarised, light settings) to 24 s (12 atoms, 672 k-points, spin-polarised) on 16 vCPUs (AMD EPYC), summing to 2.1 min.", "r²SCAN relaxation, 2 runs (12 atoms, 288 k-points): 15 s (10 steps) and 22 s (spin-polarised, 7 steps) on 16 vCPUs (AMD EPYC).", "r²SCAN single point with band energies, 3 runs (12 atoms, 672 k-points, spin-polarised): from 18 s (bands at 8 k-points) to 33 s (bands at 474 k-points) on 16 vCPUs (AMD EPYC), summing to 79 s.", "Together these used 71 vCPU-minutes."]}}